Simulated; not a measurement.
{"formula": "CaBiO2F", "space_group": "P2_1/m", "property": "effective masses", "method": {"name": "r²SCAN without spin–orbit coupling or phonons, as the bare bands' conductivity masses, averaged over each edge's carriers at 300 K", "program": "The DFT code and BoltzTraP2 26.3.1", "known_error": "In our tests against HSE06 with spin–orbit coupling, r²SCAN's mean masses were 8% off for the electrons of 12 semiconductors and 13% off for the holes of nine, which were mostly too light."}, "notes": ["A carrier's mass is the harmonic mean over directions.", "The distance to the next band is the least at one k-point, among the states within 0.1 eV of the edge.", "Spin–orbit coupling on its heavy atoms can change the masses markedly.", "Values are capped at 50 mₑ. A heavier mass is only rough, and the interpolation's noise can make it far too light.", "Coordinates of k are in the reciprocal axes of the conventional cell.", "The remaining notes are on the crystal's structure and ground state.", "With spin–orbit coupling a gap in r²SCAN is usually too narrow, so it needn't be nearer the real one than the gap without."], "caution": "Some of these results are doubtful; see the notes after them.", "structure": {"cell": {"a": 6.124, "b": 3.955, "c": 7.905, "beta": 118.42}, "sites": [["Ca", "2e", 0.2131, 0.25, 0.4583], ["Bi", "2e", 0.2148, 0.25, 0.9563], ["O", "2e", 0.9637, 0.25, 0.0864], ["O", "2e", 1.0362, 0.25, 0.6611], ["F", "2e", 0.5271, 0.25, 0.3781]], "relaxed_in": "r²SCAN", "starting_structure": "a calculated one from the Open Quantum Materials Database"}, "values": {"electron_mass_mₑ": 0.81, "electron_masses_by_direction_mₑ": {"along a": 0.52, "along b": 0.57, "normal to the ab plane": "over 50"}, "electron_density_of_states_mass_mₑ": 2.8, "effective_density_of_conduction_states_at_300_K_per_cm3": 1.2e+20, "conduction_bottom_at": "near k = (0.5, 0.38, −0.47)", "distance_to_the_next_conduction_band_eV": 0.25, "hole_mass_mₑ": 1.3, "hole_masses_by_direction_mₑ": {"along a": 0.73, "along b": 1.1, "normal to the ab plane": 45}, "hole_density_of_states_mass_mₑ": 3.0, "effective_density_of_valence_states_at_300_K_per_cm3": 1.3e+20, "valence_top_at": "Γ", "distance_to_the_next_valence_band_eV": 0.64}, "ground_state": {"method": "r²SCAN", "program": "dft", "energy_above_hull_meV_per_atom": 51, "magnetic_order": "none"}, "notes_on_the_results": {"notes": ["Electrons, whose edge lies at a point near k = (0.5, 0.38, −0.47): 0.52 mₑ along a, 0.57 along b and 63 normal to the ab plane, with a harmonic mean of 0.81. Their density-of-states mass, with all bands and valleys, is 2.84 mₑ. At the edge's own wavevector, the next band lies 0.58 eV higher. Among the states within 0.1 eV of the edge, that vertical distance falls to about 0.25 eV.", "With spin–orbit coupling the valence top is at a point near k = (0, 0, 0.42), so the holes' masses may differ from these.", "The remaining notes are on the crystal's structure and ground state.", "Without spin–orbit coupling, a wide gap in r²SCAN of an oxide of Bi is typically within about 10% of the measured edge of absorption."]}, "run_times": {"this_property": ["r²SCAN single point with band energies, 2 runs (10 atoms, 48 k-points): 7 s (bands at 1 k-point) and 15 s (bands at 98 k-points) on 4 vCPUs (AMD EPYC).", "r²SCAN single point with band energies, 4 runs (10 atoms, 48 k-points): from 11 s (bands at 291 k-points) to 17 s (bands at 320 k-points) on 16 vCPUs (AMD EPYC), summing to 56 s.", "BoltzTraP2, band interpolation and Boltzmann transport (10 atoms, 3 bands, 607 irreducible k-points): 6 s on 4 vCPUs (Intel Xeon).", "Together these used 17 vCPU-minutes."]}}